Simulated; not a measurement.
{"formula": "Cs2BiPuO6", "space_group": "Fm-3m", "property": "electric field gradients and quadrupole couplings", "method": {"name": "r²SCAN+U (U = 1 eV on Pu)", "program": "dft", "known_error": "In our tests on 74 crystals, none a known magnet or with a U, 83 quadrupole couplings lay typically 10% from the measured ones, but small ones can be far off, and in four salts with nearly degenerate d orbitals Fe's Mössbauer splittings were mostly 1.6 to 3 times too large."}, "notes": ["The gradients are for atoms at rest. Vzz is the tensor's principal value of largest size. A coupling is the size of eQVzz/h, for the isotope's tabulated quadrupole moment Q (Stone, IAEA, INDC(NDS)-0833, 2021).", "Spin–orbit coupling is left out, which can move the gradients at and beside Bi and Pu. In our tests it moved some heavy elements' by next to nothing, and Bi's in Bi₂Se₃ by over half.", "The gradients are those of the magnetic state, whose order, uneven filling of the orbitals or slight distortion can give a site a gradient or an asymmetry that the structure's symmetry forbids. Where it makes a site's atoms differ, the largest is given. An NQR line leaves out the hyperfine field of that order, which would split it.", "The remaining notes are on the crystal's structure and ground state.", "With spin–orbit coupling a gap in r²SCAN+U is usually too narrow, so it needn't be nearer the real one than the gap without.", "r²SCAN+U can choose the wrong magnetic order, or give one to a crystal that really has none."], "caution": "The crystal's structure or ground state is in some doubt; see the notes after the results.", "structure": {"cell": {"a": 8.824}, "sites": [["Cs", "8c", 0.25, 0.25, 0.25], ["Bi", "4a", 0, 0, 0], ["Pu", "4b", 0.5, 0.5, 0.5], ["O", "24e", 0.2701, 0, 0]], "relaxed_in": "r²SCAN+U (U = 1 eV on Pu)", "starting_structure": "a calculated one from the Alexandria database"}, "values": {"sites": {"Cs": {"Vzz_1e21_V_per_m2": -0.019, "asymmetry": 0.0, "isotope": "133Cs", "quadrupole_coupling_size_MHz": 0.0016, "highest_NQR_line_MHz": 0.0003}, "Bi": {"Vzz_1e21_V_per_m2": null}, "Pu": {"Vzz_1e21_V_per_m2": null}, "O": {"Vzz_1e21_V_per_m2": 8.58, "asymmetry": 0.0, "Vzz_axis": "along ⟨100⟩ (towards a neighbouring Pu)", "isotope": "17O", "quadrupole_coupling_size_MHz": 5.31, "highest_NQR_line_MHz": 1.59}}}, "ground_state": {"method": "r²SCAN+U", "program": "dft", "energy_above_hull_meV_per_atom": 62, "magnetic_order": "antiferromagnetic"}, "notes_on_the_results": {"notes": ["In 10²¹ V/m², Vzz comes out as −0.81 (asymmetry 0.00) at Bi. That isn't given as a value, since this run lacks the harder PAW data that we use for that element.", "In 10²¹ V/m², Vzz comes out as +0.19 (asymmetry 0.00) at Pu. That isn't given as a value, since the f shell may be partly filled, and this calculation can't be relied on for which of its orbitals are filled.", "Among the atoms of O, Vzz lies along 3 different directions.", "By Löwdin's projections, O's p orbital along the axis of Vzz holds 1.43 electrons, and the two across it 1.64 each on average. These counts move charge from anions to cations, so they compare only between sites with like neighbours, and to about 0.03 electron. In our tests such counts followed large changes of a gradient, but not always those of about 10%.", "The remaining notes are on the crystal's structure and ground state.", "The ground state's moments on plutonium are the spins alone, without the orbital moments that spin–orbit coupling brings. The real moments on plutonium, and their order, may be quite different, or they may vanish.", "The electrons with a U may settle in several states, and this is the lowest that a search found in this cell."]}, "run_times": {"this_property": ["r²SCAN+U single point with electric field gradients (20 atoms, 108 k-points, spin-polarised): 19 s on 16 vCPUs (Intel Xeon).", "r²SCAN+U single point (20 atoms, 108 k-points, spin-polarised): 31 s on 16 vCPUs (Intel Xeon).", "Together these used 13 vCPU-minutes."]}}